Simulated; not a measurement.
{"formula": "Tl3Bi2Cl9", "space_group": "P321", "property": "orbital make-up of the electronic states", "method": {"name": "r²SCAN+rVV10, with Löwdin's projections of the states", "program": "our DFT code", "known_error": "In our tests on 61 crystals, our DFT code and VASP agreed within 0.05 eV on a centre and 1 point on a share nine times in ten, but another choice of orbitals often changes a share by 10 to 60% of itself, and typically moves a centre by 0.1 eV, or by 0.3 for an early metal's d and 0.7 for a metal's p."}, "notes": ["Our DFT code projects the states on free atoms' orbitals, made orthogonal by Löwdin's method, and our own script averages over energy, so counts and shares are approximate.", "A shell's centre is the mean energy of the middle 80% of its filled states, over all its element's atoms, and its marks are the means around their 10% and 90% points. Its count includes its share of the bonds, so a formally empty shell has one too.", "Energies are from the valence-band top, and states are counted down to −17 eV. A shell may have gaps between its marks, so its centre is a mean and needn't be a level. Weight in a distant band can pull a mark far out, and the centre too.", "The shares of the highest filled and the lowest empty state are means over any states that are degenerate with them. Those within 0.3 eV can differ, since a flatter band nearby can outweigh that state.", "The rest of the states lies in shells that aren't named, such as most elements' outer s, or in no orbital, as between the atoms.", "These states are calculated without spin–orbit coupling, which would split Bi 6p and Tl 6p.", "The remaining notes are on the crystal's structure and ground state.", "Without spin–orbit coupling, the gap in r²SCAN+rVV10 of a compound of Pb, Bi or Po can be far wider than the real one, as it is in PbTe and Bi₂Te₃.", "With spin–orbit coupling a gap in r²SCAN+rVV10 is usually too narrow, so it needn't be nearer the real one than the gap without."], "caution": "The crystal's structure or ground state is in some doubt; see the notes after the results.", "structure": {"cell": {"a": 7.349, "c": 9.365}, "sites": [["Tl", "1a", 0, 0, 0], ["Tl", "2d", "1/3", "2/3", 0.3816], ["Bi", "2d", "1/3", "2/3", 0.8136], ["Cl", "3e", 0.426, 0, 0], ["Cl", "6g", 0.1278, 0.7956, 0.6589]], "relaxed_in": "r²SCAN+rVV10", "starting_structure": "a calculated one, made by putting other elements into a structure from the Materials Project or the Crystallography Open Database and relaxing it with the learned potential PET-OMat"}, "values": {"filled_shells": {"Tl 6s": {"electrons_per_atom": 2.0, "centre_eV": -3.6, "lower_mark_eV": -4.5, "upper_mark_eV": -1.1}, "Tl 6p": {"electrons_per_atom": 0.6, "centre_eV": null, "lower_mark_eV": null, "upper_mark_eV": -1.6}, "Bi 6s": {"electrons_per_atom": 2.0, "centre_eV": -9.07, "lower_mark_eV": -13.8, "upper_mark_eV": -0.9}, "Bi 6p": {"electrons_per_atom": 1.9, "centre_eV": null, "lower_mark_eV": null, "upper_mark_eV": -2.5}, "Cl 3p": {"electrons_per_atom": 5.4, "centre_eV": -2.04, "lower_mark_eV": -3.9, "upper_mark_eV": -1.0}}, "shares_within_0.3_eV_of_the_valence_band_top_percent": {"Cl 3p": 79, "Bi 6s": 18, "Bi 6p": 1, "the rest": 1}, "shares_within_0.3_eV_of_the_conduction_band_bottom_percent": {"Bi 6p": 59, "Cl 3p": 18, "Tl 6p": 10, "the rest": 12}, "shares_of_the_highest_filled_state_percent": {"Cl 3p": 79, "Bi 6s": 20}, "shares_of_the_lowest_empty_state_percent": {"Bi 6p": 65, "Cl 3p": 17, "Tl 6p": 6, "the rest": 13}}, "ground_state": {"method": "r²SCAN+rVV10", "program": "our DFT code", "energy_above_hull_meV_per_atom": 57, "magnetic_order": "none"}, "notes_on_the_results": {"notes": ["Part of Tl 6p lies far down, among the s bands, which pull its lower mark down to −14.8 eV, and can pull its centre too, which comes out at −4.74 eV, so neither is given as a value.", "Part of Bi 6p lies far down, among the s bands, which pull its lower mark down to −14.5 eV, and can pull its centre too, which comes out at −5.16 eV, so neither is given as a value.", "The remaining notes are on the crystal's structure and ground state.", "The crystal's relaxation moved far from the starting structure."]}, "run_times": {"this_property": ["Our DFT code, r²SCAN+rVV10 single point with density of states (14 atoms, 48 k-points, 486-point k-mesh for the density of states): 18 s on 16 vCPUs (AMD EPYC)."]}}